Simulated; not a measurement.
{"formula": "VNiGe", "space_group": "Pnma", "property": "orbital make-up of the electronic states", "method": {"name": "r²SCAN, with Löwdin's projections of the states", "program": "our DFT code", "known_error": "In our tests on 61 crystals, our DFT code and VASP agreed within 0.05 eV on a centre and 1 point on a share nine times in ten, but another choice of orbitals often changes a share by 10 to 60% of itself, and typically moves a centre by 0.1 eV, or by 0.3 for an early metal's d and 0.7 for a metal's p."}, "notes": ["Our DFT code projects the states on free atoms' orbitals, made orthogonal by Löwdin's method, and our own script averages over energy, so counts and shares are approximate.", "A shell's centre is the mean energy of the middle 80% of its filled states, over all its element's atoms, and its marks are the means around their 10% and 90% points. Its count includes its share of the bonds, so a formally empty shell has one too.", "Energies are from the Fermi level, and states are counted down to −12 eV, or −17 for V 3d, Ge 4s and Ge 4p. A shell may have gaps between its marks, so its centre is a mean and needn't be a level. Weight in a distant band can pull a mark far out, and the centre too.", "Densities of states are of both spins, and are converged to about 5%, except beside narrow peaks and in dips. Those at the Fermi level are averaged over about 0.1 eV, so beside a steep edge they take in its tail.", "The rest of the states lies in shells that aren't named, such as most elements' outer s, or in no orbital, as between the atoms. Most metals' empty p shells aren't projected on, so their neighbours' counts and shares take in part of that weight.", "The remaining notes are on the crystal's structure and ground state.", "r²SCAN can give a metal moments that are too large, or that the real one lacks, and can choose the wrong order.", "r²SCAN's large moments on V made several metals' volumes over 5% too large in our tests."], "structure": {"cell": {"a": 5.991, "b": 3.77, "c": 6.994}, "sites": [["V", "4c", 0.026, 0.25, 0.1858], ["Ni", "4c", 0.1452, 0.25, 0.5587], ["Ge", "4c", 0.2587, 0.25, 0.8778]], "relaxed_in": "r²SCAN", "starting_structure": "a calculated one from the Materials Project"}, "values": {"filled_shells": {"V 3d": {"electrons_per_atom": 3.9, "centre_eV": -1.82, "lower_mark_eV": -4.8, "upper_mark_eV": -0.4}, "Ni 3d": {"electrons_per_atom": 8.9, "centre_eV": -2.54, "lower_mark_eV": -4.2, "upper_mark_eV": -1.2}, "Ge 4s": {"electrons_per_atom": 1.4, "centre_eV": -9.85, "lower_mark_eV": -11.2, "upper_mark_eV": -5.9}, "Ge 4p": {"electrons_per_atom": 3.3, "centre_eV": -4.06, "lower_mark_eV": -6.2, "upper_mark_eV": -1.5}}, "states_at_the_fermi_level_per_eV_per_atom": 0.15, "mean_states_per_eV_per_atom_in_ranges_from_the_fermi_level": {"−1.5 to 0 eV": 0.78, "−0.3 to 0 eV": 0.29, "0 to 0.3 eV": 0.65, "0 to 1.5 eV": 0.79}, "shares_at_the_fermi_level_percent": {"V 3d": 58, "Ni 3d": 29, "Ge 4p": 10, "Ge 4s": 1, "the rest": 3}, "states_at_the_fermi_level_per_eV_per_atom_of_its_element": {"V 3d": 0.26, "Ni 3d": 0.13, "Ge 4s": 0.002, "Ge 4p": 0.044}}, "ground_state": {"method": "r²SCAN", "program": "our DFT code", "energy_above_hull_meV_per_atom": 0, "magnetic_order": "antiferromagnetic"}, "notes_on_the_results": {"notes": ["Within 1.5 eV of the Fermi level the density of states, per eV and atom and averaged over about 0.1 eV, is highest (1.26) at −0.90 eV. It stays above half of that from −1.18 to −0.28 eV. Within 1.5 eV of the Fermi level it is lowest (0.13) at −0.05 eV."]}, "run_times": {"this_property": ["Our DFT code, r²SCAN single point with density of states (12 atoms, 300 k-points, 1,870-point k-mesh for the density of states, spin-polarised): 2.4 min on 16 vCPUs (AMD EPYC)."]}}